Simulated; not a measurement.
{"formula": "RaPaO3", "space_group": "Pnma", "property": "effective masses", "method": {"name": "r²SCAN without spin–orbit coupling or phonons, as the bare bands' conductivity masses, averaged over each edge's carriers at 300 K", "program": "The DFT code and BoltzTraP2 26.3.1"}, "notes": ["A carrier's mass is the harmonic mean over directions.", "The distance to the next band is the least at one k-point, among the states within 0.1 eV of the edge.", "The moments are held in their order, which a real crystal may have lost at 300 K. Another order, even of nearly the same energy, can halve or double a heavy mass.", "Values are capped at 50 mₑ. A heavier mass is only rough, and the interpolation's noise can make it far too light.", "In reality an actinide's 5f bands are much changed by spin–orbit coupling and by correlation, which are left out, so the figures for any edge that is made of them are only a rough guide.", "Coordinates of k are in the reciprocal axes of the conventional cell.", "The remaining notes are on the crystal's structure and ground state.", "Rough estimates, from structures that learned potentials relaxed, put some other structures of this formula higher, and DFT didn't calculate them.", "Nearly all the compounds of Ra from which the hull is built are copies of like elements' compounds, so a missing competing phase is likelier than usual.", "Few compounds of Pa have been made, so a missing competing phase is likelier than usual.", "A partly filled 5f shell has several states in r²SCAN, and a calculation can end in one that is up to 0.1 eV per atom above the lowest, with another gap and another ranking of the magnetic orders.", "r²SCAN puts the filled 5f levels of protactinium too high and the empty ones too low, so the real gap may be much wider than r²SCAN's, as it was by 1.5 to 2 eV in our tests of three dioxides.", "With spin–orbit coupling a gap in r²SCAN is usually too narrow, so it needn't be nearer the real one than the gap without.", "r²SCAN can choose the wrong magnetic order, or give one to a crystal that really has none."], "caution": "Some of these results are doubtful; see the notes after them.", "values": {"electron_mass_mₑ": 0.37, "electron_masses_by_direction_mₑ": {"along b": 0.33, "along a": 0.35, "along c": 0.43}, "electron_density_of_states_mass_mₑ": 0.36, "effective_density_of_conduction_states_at_300_K_per_cm3": 5.4e+18, "conduction_bottom_at": "Γ", "distance_to_the_next_conduction_band_of_its_spin_eV": 0.27, "hole_mass_mₑ": "over 50", "hole_masses_by_direction_mₑ": {"along a": "over 50", "along b": "over 50", "along c": "over 50"}, "hole_density_of_states_mass_mₑ": 37, "effective_density_of_valence_states_at_300_K_per_cm3": 5.7e+21, "valence_top_at": "near k = (0.27, 0.01, 0.16)", "distance_to_the_next_valence_band_of_its_spin_eV": 0.0}, "structure": {"cell": {"a": 6.354, "b": 8.966, "c": 6.395}, "sites": [["Ra", "4c", 0.0079, 0.25, 0.4949], ["Pa", "4a", 0, 0, 0], ["O", "4c", 0.4939, 0.25, 0.5654], ["O", "8d", 0.2378, 0.5357, 0.7381]], "relaxed_in": "r²SCAN", "starting_structure": "a guess, made by putting other elements into another crystal's structure, with its cell estimated from like compounds, by learned potentials and a fit to DFT's volumes"}, "ground_state": {"method": "r²SCAN", "program": "dft", "energy_above_hull_meV_per_atom": 0, "magnetic_order": "antiferromagnetic"}, "notes_on_the_results": {"notes": ["The valence band comes within 0.02 eV of its top at Γ too.", "Holes, whose edge lies at a point near k = (0.27, 0.01, 0.16): 110 mₑ along a, 130 along b and 180 along c, with a harmonic mean of 140. Their band comes within 0.02 eV of that edge at Γ, where the gap counts as direct. Their density-of-states mass, with all bands and valleys, is 37.4 mₑ. At the edge's own wavevector, the next band of its spin lies 0.02 eV lower. Among the states within 0.1 eV of the edge, that vertical distance falls to zero.", "The gap of these bands, 0.72 eV, is well under HSE06's, 1.75, so their edges may be other states than the real ones, or have other shapes.", "The remaining notes are on the crystal's structure and ground state.", "The ground state's moments on protactinium are the spins alone, without the orbital moments that spin–orbit coupling brings. The real moments on protactinium, and their order, may be quite different, or they may vanish."], "on_the_method": {"known_error": "We have no test on magnets or on bands as narrow as its holes', whose masses depend strongly on the functional, and whose real carriers often hop as small polarons."}}, "run_times": {"this_property": ["r²SCAN single point with band energies, 7 runs (20 atoms, 96 k-points, spin-polarised): from 29 s (bands at 1 k-point) to 5.1 min (bands at 320 k-points) on 16 vCPUs, summing to 15 min.", "BoltzTraP2, band interpolation and Boltzmann transport (20 atoms, 12 bands, 328 irreducible k-points): 14 s on 4 vCPUs (Intel Xeon).", "Together these used 4.1 vCPU-hours."]}}